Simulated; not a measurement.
{"formula": "NaAgMoO4", "space_group": "Pnma", "property": "electric field gradients and quadrupole couplings", "method": {"name": "r²SCAN", "program": "dft", "known_error": "In our tests on 74 crystals, 83 quadrupole couplings of various elements lay typically 10% from the measured ones, and within 25% four times in five, though small ones can be far off."}, "notes": ["The gradients are for atoms at rest. Vzz is the tensor's principal value of largest size. A coupling is the size of eQVzz/h, for the isotope's tabulated quadrupole moment Q (Stone, IAEA, INDC(NDS)-0833, 2021). A site's number counts its element's sites in the structure's order.", "The remaining notes are on the crystal's structure and ground state.", "r²SCAN puts Cu's and Ag's filled d levels too high, so such a compound's gap is typically 0.8 to 1.5 eV too narrow, and can close."], "caution": "Some of these results are doubtful; see the notes after them.", "structure": {"cell": {"a": 10.315, "b": 7.08, "c": 5.582}, "sites": [["Na", "4a", 0, 0, 0], ["Ag", "4c", 0.1355, 0.25, 0.4987], ["Mo", "4c", 0.3165, 0.25, 0.0143], ["O", "4c", 0.1458, 0.25, 0.0706], ["O", "4c", 0.3561, 0.25, 0.7057], ["O", "8d", 0.1163, 0.5471, 0.6515]], "relaxed_in": "r²SCAN", "starting_structure": "a calculated one from the Open Quantum Materials Database"}, "values": {"sites": {"Na": {"Vzz_1e21_V_per_m2": 1.08, "asymmetry": 0.58, "Vzz_axis": "towards a neighbouring O", "isotope": "23Na", "quadrupole_coupling_size_MHz": 2.71, "highest_NQR_line_MHz": 1.43}, "Ag": {"Vzz_1e21_V_per_m2": 10.0, "asymmetry": 0.59}, "Mo": {"Vzz_1e21_V_per_m2": -4.43, "asymmetry": 0.43, "isotope": "95Mo", "quadrupole_coupling_size_MHz": 2.36, "highest_NQR_line_MHz": 0.685}, "O1": {"Vzz_1e21_V_per_m2": -2.47, "asymmetry": 0.96, "isotope": "17O", "quadrupole_coupling_size_MHz": 1.53, "highest_NQR_line_MHz": 0.407}, "O2": {"Vzz_1e21_V_per_m2": -1.79, "asymmetry": 0.23, "isotope": "17O", "quadrupole_coupling_size_MHz": 1.11, "highest_NQR_line_MHz": 0.329}, "O3": {"Vzz_1e21_V_per_m2": 2.81, "asymmetry": 0.56, "isotope": "17O", "quadrupole_coupling_size_MHz": 1.74, "highest_NQR_line_MHz": 0.495}}}, "ground_state": {"method": "r²SCAN", "program": "dft", "energy_above_hull_meV_per_atom": 3, "magnetic_order": "none"}, "notes_on_the_results": {"notes": ["Where the asymmetry is near 1, Vzz's sign and axis say little."]}, "run_times": {"this_property": ["r²SCAN single point with electric field gradients (28 atoms, 96 k-points): 12 s on 16 vCPUs (AMD EPYC)."]}}